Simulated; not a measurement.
{"formula": "Sm3Tb(PO4)4", "space_group": "Cm", "property": "relaxed structure and formation energy", "method": {"name": "r²SCAN", "program": "our DFT code", "known_error": "On compounds of trivalent lanthanides with 4f in the core in our tests, it missed measured volumes by 1.5% and five formation enthalpies by 0.1 eV per atom on average. Its competing phases and elements may have used any of our builds. Put on one zero, their energies agreed within 0.13 meV per atom in nine of ten, but about one magnetic run in fifty ended in another state."}, "notes": ["A learned potential took the relaxation's first steps, and DFT finished it. No distortion of lower symmetry was looked for, except any that an order of spins or orbitals brings, so the crystal may be unstable against one.", "The hull is built from a list of measured and predicted phases of these elements, in the same method. Most of those were relaxed by a learned potential and then loosely by DFT, which in a few left the potential's cell as it was.", "A label such as Sm1 counts that element's sites, in the structure's order.", "Our list of phases has no other structure of this formula, so none was compared.", "Sm and Tb are calculated as trivalent, with their 4f electrons held in the core, so those moments and levels are left out. Their PAW files are pslibrary's, regenerated with an added f projector that was set by agreement with VASP.", "The gap in r²SCAN is usually too narrow, unless a real 4f level lies inside it."], "caution": "Some of these results are doubtful; see the notes after them.", "structure": {"cell": {"a": 9.298, "b": 7.007, "c": 9.298, "beta": 97.8}, "sites": [["Sm", "2a", 0, 0, 0], ["Sm", "2a", 0.1247, 0, 0.6244], ["Sm", "2a", 0.4995, 0, 0.4986], ["Tb", "2a", 0.6248, 0, 0.1241], ["P", "2a", 0.2507, 0, 0.2476], ["P", "2a", 0.3766, 0, 0.8757], ["P", "2a", 0.7489, 0, 0.7509], ["P", "2a", 0.8729, 0, 0.3728], ["O", "2a", 0.2122, 0, 0.8839], ["O", "2a", 0.2418, 0, 0.4122], ["O", "2a", 0.3845, 0, 0.7111], ["O", "2a", 0.4153, 0, 0.2385], ["O", "2a", 0.7081, 0, 0.3798], ["O", "2a", 0.7398, 0, 0.9153], ["O", "2a", 0.8803, 0, 0.2082], ["O", "2a", 0.9133, 0, 0.742], ["O", "4b", 0.1715, 0.3271, 0.6723], ["O", "4b", 0.1725, 0.174, 0.1707], ["O", "4b", 0.451, 0.3274, 0.4511], ["O", "4b", 0.4555, 0.1719, 0.9544]], "relaxed_in": "r²SCAN", "before_relaxation": {"source": "a guess, made by putting other elements into another crystal's structure, and relaxing or resizing it with learned potentials", "space_group": "Cm", "cell": {"a": 9.317, "b": 7.019, "c": 9.316, "beta": 97.8}, "sites": [["Sm", "2a", 0, 0, 0], ["Sm", "2a", 0.1251, 0, 0.6242], ["Sm", "2a", 0.4998, 0, 0.4982], ["Tb", "2a", 0.6249, 0, 0.1239], ["P", "2a", 0.2509, 0, 0.2475], ["P", "2a", 0.3766, 0, 0.8756], ["P", "2a", 0.7492, 0, 0.7506], ["P", "2a", 0.8733, 0, 0.3725], ["O", "2a", 0.212, 0, 0.8831], ["O", "2a", 0.2427, 0, 0.4123], ["O", "2a", 0.3844, 0, 0.7108], ["O", "2a", 0.4156, 0, 0.2386], ["O", "2a", 0.7082, 0, 0.379], ["O", "2a", 0.7402, 0, 0.9152], ["O", "2a", 0.8799, 0, 0.2077], ["O", "2a", 0.9137, 0, 0.7424], ["O", "4b", 0.1715, 0.3273, 0.6715], ["O", "4b", 0.1722, 0.1737, 0.1703], ["O", "4b", 0.4516, 0.3277, 0.4511], ["O", "4b", 0.4558, 0.1717, 0.9547]]}}, "values": {"formation_energy_eV_per_atom": -3.282, "energy_above_hull_meV_per_atom": 1, "band_gap_eV": 6.43, "density_g_per_cm3": 5.48, "volume_Å3_per_atom": 12.5, "magnetic_order_without_4f_moments": "none", "dimensions_of_bonding": 3, "is_polar": true, "nearest_neighbours_Å": {"P–O": 1.54, "Tb–O": 2.34, "Sm–O": 2.36}, "neighbours": {"Sm1, Sm2 and Sm3": "8 O at 2.36 to 2.44 Å [distorted SmO₈ triangular dodecahedron]", "Tb": "8 O (2 at 2.34, 2 at 2.36 and 4 at 2.40 Å) [distorted TbO₈ triangular dodecahedron]", "P1, P2, P3 and P4": "4 O at 1.54 Å", "O1, O2, O3, O8, O9 and O11": "1 P at 1.54 Å and 2 Sm at 2.36 to 2.44 Å", "O4, O5, O6, O7, O10 and O12": "1 P at 1.54 Å, 1 Tb at 2.34 to 2.40 Å and 1 Sm at 2.36 to 2.44 Å"}, "shortest_distances_of_other_pairs_Å": {"Sm–Tb": 3.82, "Sm–Sm": 3.82}, "lowest_mixture_of_other_formulas": [{"formula": "SmPO4", "space_group": "P2_1/c", "share_of_atoms": 0.75, "formation_energy_eV_per_atom": -3.272, "structure_is_from": "the Materials Project"}, {"formula": "TbPO4", "space_group": "I4_1/amd", "share_of_atoms": 0.25, "formation_energy_eV_per_atom": -3.314, "structure_is_from": "the Materials Project"}], "energy_above_that_mixture_meV_per_atom": 1}, "notes_on_the_results": {"notes": ["Through its 8 O, Sm1 shares edges with 1 Sm, 3 Tb and 2 P, and corners with 4 P. Through its 8 O, Sm2 shares edges with 4 Sm and 2 P, and corners with 4 P. Through its 8 O, Sm3 shares edges with 3 Sm, 1 Tb and 2 P, and corners with 4 P. Through its 8 O, Tb shares edges with 4 Sm and 2 P, and corners with 4 P. Through its 4 O, P1 shares edges with 2 Sm, and corners with 1 Sm and 3 Tb. Through their 4 O, P2 and P4 each share edges with 1 Sm and 1 Tb, and corners with 4 Sm. Through its 4 O, P3 shares edges with 2 Sm, and corners with 3 Sm and 1 Tb.", "The formation energy is relative to rhombohedral Sm, hcp Tb (taken without spin, though weak 5d moments would lower that metal by about 20 meV per atom in r²SCAN with 4f frozen), black P (measured enthalpies usually start from red P or else from white P, which lies higher) and O₂ molecules.", "The relaxed crystal is itself among the listed phases, one built by analogy with a form of Gd₃TbP₄O₁₆.", "Holding 4f in the core leaves false steps in formation energy from one lanthanide to the next. In our tests against measurement, and relative to La₂O₃, the sesquioxides in plain r²SCAN are bound too weakly by 0.4 eV for each Pr, 0.25 for Nd and 0.1 for Sm, and too strongly by up to 0.1 for Tb to Er and 0.2 for Tm. Gd's and Lu's, with 4f in the valence, are 0.15 and 0.2 too weak on that scale. The steps are smaller in alloys. The energy above the hull mostly cancels these steps. A frozen 4f shell overstates the lanthanides' contraction. In our r²SCAN tests against measured cells, insulators' volumes were typically 2% too large with Pr or Nd and 1 to 2% too small with Dy to Tm, against 0.5% too large with Y, La or Lu. Sm's empty 4f level may really lie below the conduction band, and narrow the gap. Tb's filled 4f level can really lie above the anions' bands, and narrow the gap greatly. Tb₂O₃'s measured optical gap is 3.8 eV (quoted by Gillen et al., arXiv:1208.0503), while in our test HSE06 gave 5.1 with Tb's 4f shell frozen.", "No moments survive from a start with parallel spins.", "Whether the band gap is direct is left open, since the calculated cell is nearly 2 copies of a smaller one, whose bands it folds together."]}, "run_times": {"relaxation_and_ground_state": ["The learned potential PET-OMat, first guess at the structure, which DFT may not use (24 atoms): 9 s on 4 vCPUs (Intel Xeon).", "Our DFT code, r²SCAN single point (24 atoms, 32 k-points, spin-polarised): 68 s on 4 vCPUs (Intel Xeon).", "Our DFT code, r²SCAN single point (24 atoms, 128 k-points): 23 s on 16 vCPUs (Intel Xeon).", "Our DFT code, r²SCAN relaxation (24 atoms, 32 k-points, 5 steps): 11 s on 16 vCPUs (Intel Xeon).", "Our DFT code, r²SCAN single point with band energies, 2 runs (24 atoms, 32 k-points): 19 s (bands at 35 k-points) and 28 s (bands at 76 k-points) on 16 vCPUs (Intel Xeon).", "Together these used 27 vCPU-minutes."]}}